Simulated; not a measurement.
{"formula": "Mn3Al10", "space_group": "P6_3/mmc", "property": "surface energy and work function", "of": {"face": "(1 0 -1 1)", "terminations": ["Al (out of 3 Al), with 2 Al at 0.39 Å beneath it as cut", "2 Al (out of 3 Al), with Mn2Al at 0.71 Å, 3 Al at 1.44 Å and 2 Al at 1.87 Å beneath it as cut"]}, "method": {"name": "r²SCAN on a slab", "program": "dft", "known_error": "In our r²SCAN tests on four faces of Fe and Ni, work functions were 0.25 to 1.0 eV too low, and Fe's mean surface energy matched measurement; other magnets' are untested."}, "notes": ["The slab was started in the crystal's magnetic order, and no other was tried at the face.", "The surface stress is rough: in our test on one face of a metal, it went from 0.8 to 1.9 N/m with the mesh and the thickness.", "The moments are sizes, for each element's outermost atoms, however deep those lie. Each is within a sphere whose radius is about 0.4 of its atom's shortest bond, so a change in that bond at the face changes the value by that alone.", "The cut shares one plane's atoms unevenly between the two sides, and a face that ends in a whole plane can have very different values.", "The cut breaks 35.2 Al–Al (2.70 to 2.96 Å), 16.9 Mn–Al (2.44 to 2.74 Å) and 2.6 Mn–Mn (2.65 Å) bonds per nm², for the two new faces together.", "The slab's two sides differ, so its energy and stress are their means, and any pair of numbers is in the order of the terminations.", "The slab is bare and stoichiometric. A learned potential (PET-OMat) chose its cut and starting positions, from which r²SCAN relaxed it, with its middle held. A reconstruction may have been missed, and no other thickness was tried.", "The remaining notes are on the crystal's structure and ground state.", "r²SCAN can give a metal moments that are too large, or that the real one lacks, and can choose the wrong order."], "structure": {"cell": {"a": 7.517, "c": 7.863}, "sites": [["Mn", "6h", 0.1173, 0.2346, 0.25], ["Al", "2a", 0, 0, 0], ["Al", "6h", 0.4574, 0.9148, 0.25], ["Al", "12k", 0.2041, 0.4082, 0.5632]], "relaxed_in": "r²SCAN", "starting_structure": "a calculated one from the Materials Project", "slab": {"atoms": 78, "thickness_A": 15.0, "surface_cell": {"a": 7.52, "b": 10.88, "gamma": 69.8}}}, "values": {"mean_surface_energy_J_per_m2": 1.53, "work_function_eV": [4.39, 4.33], "mean_tensile_surface_stress_averaged_over_directions_N_per_m": 1.1, "outer_atoms_move_out_from_slab_middle_A": [{"Al": -0.05}, {"Al": -0.11}], "moment_within_spheres_of_topmost_atoms_μB": [{"Mn": 3.32}, {"Mn": 3.68}], "their_moment_within_spheres_in_the_crystal_μB": [{"Mn": 2.35}, {"Mn": 2.35}]}, "ground_state": {"method": "r²SCAN", "program": "dft", "energy_above_hull_meV_per_atom": 0, "magnetic_order": "antiferromagnetic"}, "notes_on_the_results": {"notes": ["Another cut of this face gives 1.47 J/m², as the mean of its two sides."]}, "run_times": {"this_property": ["The learned potential PET-OMat, first guess at the structure, which DFT may not use (26 atoms): 13 s on 4 vCPUs (AMD EPYC).", "The learned potential PET-OMat, screening and relaxations of candidate slabs, 4 runs: from 32 s (at most 96 atoms, 1 face) to 98 s (at most 200 atoms, 8 faces) on 16 vCPUs, summing to 3.7 min.", "r²SCAN relaxation in a fixed cell, 4 runs (25 k-points, spin-polarised, cell with vacuum): from 5.4 min (52 atoms, 4 steps) to 60 min (78 atoms, 6 steps) on 16 vCPUs, summing to 1.9 h.", "r²SCAN single point, 7 runs (spin-polarised): from 49 s (26 atoms, 576 k-points) to 38 min (78 atoms, 64 k-points, cell with vacuum) on 16 vCPUs, summing to 1.7 h.", "Together these used 58 vCPU-hours.", "These runs were for 4 cuts of its faces together."]}}